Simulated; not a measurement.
{"what": "The least recoil energy that knocks TiO off a surface, as in sputtering and in the ion step of plasma atomic layer etching", "surface": "bare TiN(100), then modified (N replaced by 2 O: 2 in the cell, or 2.8 per nm²)", "kick": "It's given to the group TiO, led by its Ti, with ligands that it shared with its neighbours, along the outward normal. All its atoms get the same velocity, whereas a real collision usually hits one. Of a recoil of the Ti alone, only 75% would be the motion of the group as a whole, so its threshold could be quite different.", "series": "Other records change the material, its ending, the modifier, its coverage, the kicked atoms or the angle.", "method": "Born–Oppenheimer molecular dynamics in plane-wave PAW DFT, with r²SCAN in VASP, a cutoff of 400 eV and no dipole correction. It has a shifted 2×2 mesh, Gaussian smearing of 0.2 eV, whose free energy it follows, and the PAW files N, O and Ti_pv.", "search": "The kicked atoms are given one common velocity, and the rest start still, at 0 K. Velocity Verlet moves them on VASP's forces, with no thermostat and a time step that keeps each move under about 0.1 Å. As bonds stretch, the electrons are solved again from spin-polarised starts, and a lower state is taken. A trial near the threshold then goes back to about where that state became the lower. The energy that it still gains is added to the outward motion of the kicked atoms and their ligands. A trial ends once the leading atom has turned back, or has come clear, with whatever it carries, by 2.5 Å more than the covalent radii's sum and at least 4 Å, or by 0.8 Å less once it's over the whole slab and pulled by under 0.2 eV/Å. One that does neither in 1.6 ps or 700 steps, or that nears the slab's next image, counts as not leaving. One that is clear counts as leaving if it has energy to spare. That is its kinetic energy along the normal, less the binding that remains and the numerical drift of the total energy, of which a hot molecule, or one with atoms that weren't kicked, is charged only its rise's share. The binding comes from the slab and the fragment calculated apart, each neutral and as it stands. Kicks are tried until one that takes it off and one that doesn't lie within 6%. That assumes that a stronger kick never does less, which can fail where the atom runs into others or can take them with it. Where that seemed likely, a weaker kick was tried too.", "limits": "This is one site and one direction, and counts only the first flight. What leaves is taken to be neutral, and the electrons stay in their lowest state that was found. Their total spin is free to change, which a real flight may be too quick for, and would then cost more. There are no vibrations, which would spread the threshold, and no spin–orbit coupling, which would lower it for a heavy open-shell atom. It isn't the ion energy at which sputtering begins, since an ion passes on only part of its energy, and that has to be turned outwards.", "check_against_measurements": "Three thresholds in r²SCAN were checked against electron-beam damage. A threshold's largest part is the energy to free an atom, which was checked by 24 elements' cohesive energies, without zero-point or spin–orbit terms. In r²SCAN those are a mean of 0.36 eV (6%) off, and the differences between elements 0.51 eV (25%), of which 94% have the right sign. The three thresholds meet the marks that were set beforehand, and those differences miss theirs, of 20%. Neither check has a surface of this sort, so it's unchecked.", "slab": "Ti₃₂N₃₀O₄, over 71 Å². The slab was cut from the bulk crystal, with 4 atomic layers. The lowest 2 are held at the bulk's places. The modified layer is the lowest, in r²SCAN+rVV10 in our DFT code, of those that learned potentials proposed after 5,909 trial structures. A plasma leaves a layer that is less ordered, and often thicker. Its lattice is r²SCAN+rVV10's, from our DFT code. Its free atoms were relaxed in r²SCAN in VASP, to a largest force of 0.04 eV/Å.", "threshold_in_r²SCAN": {"eV": 13.7, "between_eV": [13.4, 14.14], "found": "where the spare energy vanishes, by interpolation", "the_Ti_leaves_just_above_it_as": "Ti"}, "the_kicked_atoms": {"about": "In r²SCAN, before the kick. Bonds are judged by distance, up to 1.25 times the covalent radii's sum, but none is counted between a compound's cations, and only one for an H on a non-metal. Bader's charges scatter by about 0.1 e between like atoms.", "kicked_mass_Da": 63.9, "depth_of_the_Ti_under_the_highest_atom_Å": 2.21, "bonds_to_the_rest_Å": {"Ti–N": [2.02, 2.03, 2.12, 2.12], "O–Ti": [2.15, 2.17, 2.17, 2.22]}, "bonds_within_the_group_Å": {"Ti–O": [2.22]}, "Bader_charges_e": {"the_kicked_Ti": 1.77, "the_whole_group": 0.4, "mean_of_the_atoms_that_hold_it": {"N": -1.72, "Ti": 1.89}}}, "frozen_removal_energy": {"about": "The energy to take the kicked atoms far away with every atom frozen, theirs and the slab's, as single points on the r²SCAN structure. The slab and the free atoms are each neutral, and each the lowest that a few starting spins led to. The other methods start from r²SCAN's electronic states, and only rVV10 has long-range dispersion. Nothing relaxes, so it's more than a desorption energy.", "eV": {"r²SCAN": 13.31, "r²SCAN+rVV10": 13.73, "PBEsol": 14.0, "RPBE": 11.55}, "the_methods": "agree that it costs energy", "spread_eV": 2.45, "spread_%_of_r²SCAN's": 18.4, "moments_in_r²SCAN_μB": {"free TiO": 2, "the slab that is left": 0.0}}, "trials_in_r²SCAN": [{"kick_eV": 11.79, "outcome": "the Ti turned back", "kicked_atoms_that_the_Ti_left_behind": ["O"], "after_fs": 169, "steps_calculated": 72, "highest_rise_of_the_group's_centre_Å": 4.39, "gained_by_changes_of_spin_state_eV": 0.01, "drift_of_the_total_energy_%_of_the_kick": 0.0}, {"kick_eV": 13.4, "outcome": "Ti comes clear, but would fall back", "kicked_atoms_that_the_Ti_left_behind": ["O"], "after_fs": 229, "steps_calculated": 103, "highest_rise_of_the_group's_centre_Å": 6.3, "kinetic_energy_along_the_normal_eV": 0.19, "binding_that_remains_eV": 0.36, "spare_eV": -0.15, "gained_by_changes_of_spin_state_eV": 0.09, "drift_of_the_total_energy_%_of_the_kick": -0.1}, {"kick_eV": 14.14, "outcome": "Ti leaves", "kicked_atoms_that_the_Ti_left_behind": ["O"], "after_fs": 201, "steps_calculated": 90, "highest_rise_of_the_group's_centre_Å": 6.52, "kinetic_energy_along_the_normal_eV": 0.67, "binding_that_remains_eV": 0.36, "spare_eV": 0.22, "gained_by_changes_of_spin_state_eV": 0.02, "drift_of_the_total_energy_%_of_the_kick": 0.6}, {"kick_eV": 16.96, "outcome": "Ti leaves", "kicked_atoms_that_the_Ti_left_behind": ["O"], "after_fs": 153, "steps_calculated": 84, "highest_rise_of_the_group's_centre_Å": 6.83, "kinetic_energy_along_the_normal_eV": 2.65, "binding_that_remains_eV": 0.33, "spare_eV": 2.24, "gained_by_changes_of_spin_state_eV": 0.02, "drift_of_the_total_energy_%_of_the_kick": 0.5}, {"kick_eV": 18.94, "outcome": "Ti leaves", "kicked_atoms_that_the_Ti_left_behind": ["O"], "after_fs": 143, "steps_calculated": 86, "highest_rise_of_the_group's_centre_Å": 7.03, "kinetic_energy_along_the_normal_eV": 3.51, "binding_that_remains_eV": 0.32, "spare_eV": 3.06, "gained_by_changes_of_spin_state_eV": 0.05, "drift_of_the_total_energy_%_of_the_kick": 0.7}], "the_slowest_flight_that_left": {"about": "In r²SCAN, after the kick of 14.14 eV. The rise, the kinetic energy and the pull are along the normal, for the centre of mass of the kicked atoms with any ligands that hung on them, less any that have broken away. Their moment is that within the PAW spheres, which hold only part of it.", "columns": ["fs", "rise_Å", "kinetic_energy_eV", "the_cell's_potential_energy_eV", "pull_back_eV_per_Å", "moment_μB"], "rows": [[8.33, 0.53, 12.31, 1.8, 4.96, 0.73], [17.31, 1.05, 9.64, 4.04, 5.82, 1.14], [26.97, 1.52, 6.59, 6.08, 6.69, 1.51], [39.75, 2.02, 3.52, 7.47, 5.47, 1.8], [59.32, 2.54, 1.72, 8.57, 1.32, 2.14], [81.2, 3.02, 1.58, 9.87, -0.19, 2.38], [104.26, 3.52, 1.57, 8.82, 0.08, 2.34], [109.54, 4.59, 2.07, 8.85, 0.74, 2.33], [112.21, 4.67, 2.02, 8.9, 0.81, 2.32], [125.86, 5.04, 1.64, 9.14, 1.14, 2.31], [145.46, 5.5, 1.15, 9.85, 0.89, 2.37], [173.35, 6.05, 0.81, 11.24, 0.39, 2.43], [201.1, 6.52, 0.67, 10.16, 0.16, 2.46]], "hardest_pull_eV_per_Å": 6.69, "at_a_rise_of_Å": 1.52, "as_Ti_comes_clear": {"angle_from_the_normal_deg": 46, "kinetic_energy_of_its_sideways_motion_eV": 0.74, "kinetic_energy_of_the_slab_eV": 2.66, "largest_move_of_an_atom_of_the_slab_Å": 0.74}}, "tests_of_the_method": {"The frozen removal energy in r²SCAN on a shifted 4×4 mesh": {"eV": 13.49, "difference_eV": 0.18, "difference_%": 1.4}}, "structure": {"about": "In Å, with atoms counted from 0.", "cell": [[8.449, 0.0, 0.0], [0.0, 8.449, 0.0], [0.0, 0.0, 22.4]], "symbols": ["Ti", "Ti", "Ti", "Ti", "Ti", "Ti", "Ti", "Ti", "N", "N", "N", "N", "N", "N", "N", "N", "Ti", "Ti", "Ti", "Ti", "Ti", "Ti", "Ti", "Ti", "N", "N", "N", "N", "N", "N", "N", "N", "Ti", "Ti", "Ti", "Ti", "Ti", "Ti", "Ti", "Ti", "N", "N", "N", "N", "N", "N", "N", "N", "Ti", "Ti", "Ti", "Ti", "Ti", "Ti", "Ti", "Ti", "N", "N", "N", "N", "N", "N", "O", "O", "O", "O"], "positions": [[2.112, 4.224, 2.0], [4.224, 6.336, 2.0], [2.112, 0.0, 2.0], [4.224, 2.112, 2.0], [6.336, 4.224, 2.0], [0.0, 6.336, 2.0], [6.336, 0.0, 2.0], [0.0, 2.112, 2.0], [4.224, 4.224, 2.0], [6.336, 6.336, 2.0], [4.224, 0.0, 2.0], [6.336, 2.112, 2.0], [0.0, 4.224, 2.0], [2.112, 6.336, 2.0], [0.0, 0.0, 2.0], [2.112, 2.112, 2.0], [4.224, 4.224, 4.112], [6.336, 6.336, 4.112], [4.224, 0.0, 4.112], [6.336, 2.112, 4.112], [0.0, 4.224, 4.112], [2.112, 6.336, 4.112], [0.0, 0.0, 4.112], [2.112, 2.112, 4.112], [6.336, 4.224, 4.112], [0.0, 6.336, 4.112], [6.336, 0.0, 4.112], [0.0, 2.112, 4.112], [2.112, 4.224, 4.112], [4.224, 6.336, 4.112], [2.112, 0.0, 4.112], [4.224, 2.112, 4.112], [6.337, 4.293, 6.268], [0.0, 6.337, 6.207], [6.337, -0.068, 6.268], [0.0, 2.112, 6.338], [2.112, 4.293, 6.268], [4.224, 6.337, 6.207], [2.112, -0.068, 6.268], [4.224, 2.112, 6.338], [0.0, 4.226, 6.266], [2.112, 6.337, 6.254], [0.0, -0.002, 6.266], [2.112, 2.112, 6.281], [4.224, 4.226, 6.266], [6.337, 6.337, 6.254], [4.224, -0.002, 6.266], [6.336, 2.112, 6.281], [0.0, 4.118, 8.296], [2.113, 6.337, 8.866], [0.0, 0.106, 8.296], [2.112, 2.112, 8.303], [4.225, 4.118, 8.296], [6.338, 6.337, 8.867], [4.225, 0.106, 8.296], [6.337, 2.112, 8.303], [2.112, 4.232, 8.39], [4.224, 2.112, 8.509], [6.337, -0.008, 8.39], [0.0, 2.112, 8.509], [2.112, -0.008, 8.39], [6.337, 4.232, 8.39], [2.115, 6.337, 10.509], [8.449, 6.337, 8.358], [6.34, 6.337, 10.509], [4.225, 6.337, 8.358]], "held_atoms": [0, 1, 2, 3, 4, 5, 6, 7, 8, 9, 10, 11, 12, 13, 14, 15, 16, 17, 18, 19, 20, 21, 22, 23, 24, 25, 26, 27, 28, 29, 30, 31], "kicked_atoms": [48, 63], "direction_of_the_kick": [0, 0, 1], "moves_of_over_0.2_Å_by_the_end_of_the_trial_at_14.14_eV": {"N 46": [0.0, -0.14, 0.16], "Ti 48": [0.01, 2.74, 6.52], "Ti 49": [-0.36, -0.34, 0.16], "Ti 53": [0.35, -0.33, 0.15], "Ti 54": [0.0, -0.18, 0.17], "N 56": [0.07, -0.2, 0.01], "N 59": [0.0, -0.32, -0.06], "N 61": [-0.08, -0.19, 0.01], "O 62": [-0.66, -0.31, 0.14], "O 63": [0.0, -0.2, 0.19], "O 64": [0.65, -0.3, 0.13], "O 65": [0.0, -0.23, 0.48]}}, "run_times": ["r²SCAN relaxation in VASP (66 atoms): 1,972 s on 32 vCPUs (AMD EPYC).", "single point in VASP (r²SCAN), 8 runs (64 to 66 atoms): 292 to 991 s each on 32 vCPUs (AMD EPYC, Intel Xeon).", "single points of a free atom or molecule in VASP, in several spin states (r²SCAN), 2 runs (1 to 2 atoms): 327 to 1,972 s each on 16 vCPUs (AMD EPYC).", "a leg of a r²SCAN trajectory in VASP, 19 runs (66 atoms): 1,552 to 10,354 s each on 32 vCPUs (AMD EPYC, Intel Xeon).", "single points in VASP (r²SCAN, r²SCAN+rVV10, PBEsol, RPBE), 2 runs (64 to 66 atoms): 215 to 325 s each on 32 vCPUs (AMD EPYC).", "single points of a free atom or molecule in VASP, in several spin states (r²SCAN, r²SCAN+rVV10, PBEsol, RPBE) (2 atoms): 306 s on 16 vCPUs (AMD EPYC).", "r²SCAN single point in VASP, with Bader's charges by critic2 (66 atoms): 188 s on 32 vCPUs (AMD EPYC)."]}